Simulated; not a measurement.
{"formula": "MgInF6", "space_group": "Fm-3m", "property": "plasma frequency and Fermi velocity", "method": {"name": "r²SCAN", "program": "The DFT code and BoltzTraP2 26.3.1", "known_error": "In our tests on 28 metals, its plasma frequencies missed the measured ones by 13% in the median and were mostly too high, most of all in the magnets Fe and FeSn, at 1.7 and 2.6 times the measured."}, "notes": ["BoltzTraP2 interpolated the bands from 72 irreducible k-points. The sums over the Fermi surface are at 300 K, without spin–orbit coupling. The plasma frequency is Drude's, unscreened. All electrons are taken to have one mean free path λ, which isn't calculated. Correlations that make electrons heavier are left out.", "These are the figures of the magnetic order that is given, and can change much with that order.", "The remaining notes are on the crystal's structure and ground state.", "r²SCAN can give a metal moments that are too large, or that the real one lacks, and can choose the wrong order."], "caution": "The crystal's structure or ground state is in some doubt; see the notes after the results.", "values": {"plasma_frequency_eV": 1.34, "rms_fermi_velocity_1e5_m_per_s": 1.19, "resistivity_times_mean_free_path_1e-16_ohm_m2": 33.6, "spin_polarisation_of_current_percent": -100}, "structure": {"cell": {"a": 8.061}, "sites": [["Mg", "4a", 0, 0, 0], ["In", "4b", 0.5, 0.5, 0.5], ["F", "24e", 0.2433, 0, 0]], "relaxed_in": "r²SCAN", "starting_structure": "a calculated one from the Alexandria database"}, "ground_state": {"method": "r²SCAN", "program": "dft", "energy_above_hull_meV_per_atom": 167, "magnetic_order": "ferromagnetic"}, "notes_on_the_results": {"notes": ["The mean plasma frequency is 0.00 eV for the majority spin and 1.34 eV for the minority spin, which add in squares. In these sums the two spins have 0.00 and 0.80 states per eV and atom. With one relaxation time, the current's spin polarisation is 100%, in favour of the minority spin.", "The remaining notes are on the crystal's structure and ground state.", "The crystal's carriers and moments are those of holes in its anions' p bands. A functional without exact exchange spreads such holes too far, and so can a hybrid on the same symmetric structure. A real crystal would probably trap them, on single anions or in bonds between two, and not be a magnetic metal."]}, "run_times": {"this_property": ["r²SCAN single point with band energies (8 atoms, 9×9×9 k-mesh, bands at 29 k-points, spin-polarised): 17 s on 4 vCPUs (AMD EPYC).", "r²SCAN single point with band energies, 2 runs (8 atoms, 9×9×9 k-mesh, spin-polarised): 6 s (bands at 72 k-points) and 14 s (bands at 320 k-points) on 16 vCPUs.", "BoltzTraP2, band interpolation and Boltzmann transport, 2 runs (8 atoms, 12 bands): 6 s (29 irreducible k-points) and 6 s (72 irreducible k-points) on 4 vCPUs (Intel Xeon).", "Together these used 7.3 vCPU-minutes."]}}